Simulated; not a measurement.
{"formula": "TlNiO3", "space_group": "Pnma", "property": "Bader charges", "method": {"name": "r²SCAN+U (U = 2.4 eV on Ni), with Bader's analysis of the density", "program": "our DFT code", "known_error": "In our tests on over 100 crystals, our DFT code's and VASP's mean charges of an element differed by 0.01 e in the median, and by about 0.3 e at most, in perchlorates, where our DFT code's match a calculation with all the electrons."}, "notes": ["A Bader charge is not an oxidation state: in a salt it's usually smaller, and in an alloy it also counts how the atoms share the space.", "Our own script averages the atoms' charges, and gives any maximum of the density on a bond between two like atoms of a non-metal or metalloid to those atoms.", "Electrons between the atoms, as in an electride, count as an atom's unless the density has a maximum there.", "The values leave out spin–orbit coupling.", "The remaining notes are on the crystal's structure and ground state.", "The measured crystal that matches it was made under high pressure, and may be only metastable at normal pressure.", "r²SCAN+U can choose the wrong magnetic order, or give one to a crystal that really has none."], "caution": "The crystal's structure or ground state is in some doubt; see the notes after the results.", "values": {"mean_charges_e": {"Tl": 1.65, "Ni": 1.46, "O": -1.04}, "mean_basin_volumes_Å3": {"Tl": 14.4, "Ni": 7.5, "O": 10.6}}, "structure": {"cell": {"a": 5.373, "b": 7.611, "c": 5.25}, "sites": [["Tl", "4c", 0.0494, 0.25, 0.4844], ["Ni", "4a", 0, 0, 0], ["O", "4c", 0.457, 0.25, 0.6043], ["O", "8d", 0.2055, 0.5568, 0.7031]], "relaxed_in": "r²SCAN+U (U = 2.4 eV on Ni)", "starting_structure": "a measured one from the Crystallography Open Database"}, "ground_state": {"method": "r²SCAN+U", "program": "our DFT code", "energy_above_hull_meV_per_atom": 54, "magnetic_order": "ferromagnetic"}, "notes_on_the_results": {"notes": ["The remaining notes are on the crystal's structure and ground state.", "Another structure of this formula, a measured one (COD 4002507) in space group P2_1/c, lies 5 meV per atom below the crystal.", "The crystal comes out as a metal with its U, which suits insulators: a U favours moments, and an order of charges or orbitals that would open a gap can be missed."]}, "run_times": {"this_property": ["Our DFT code, r²SCAN+U single point with Bader charges (20 atoms, 420 k-points, spin-polarised): 56 s on 16 vCPUs (AMD EPYC)."]}}